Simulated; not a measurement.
{"formula": "Re2O5(SO4)2", "space_group": "Pba2", "property": "Pockels effect", "method": {"name": "r²SCAN perturbation theory for χ⁽²⁾, the Raman tensors and the Born charges, and r²SCAN+rVV10 finite displacements for the vibrations at Γ, in a clamped cell at 0 K and at low optical frequency", "program": "The DFT code, with our own scripts for combining those by Veithen, Gonze and Ghosez's formula", "known_error": "In our tests on ten bulk crystals with gaps over 1.5 eV in r²SCAN, a main entry was typically 16% from the measured one and 0.6 to 1.3 times it, but three or four times off against films of AlN and GaN, and other entries were rougher."}, "notes": ["r is in Voigt's notation, with x, y and z along a, b and c. Symmetry gives the entries that aren't listed, and all change sign in the inverted crystal.", "Each largest value is over all polarisations of the light and directions of the field. The field's sense, which isn't given, is the one that makes r positive, and its parts' signs follow that.", "A field E changes the refractive index n by −n³rE/2.", "The values leave out spin–orbit coupling.", "The remaining notes are on the crystal's structure and ground state.", "The gap in r²SCAN+rVV10 is typically 20 to 30% too narrow, by our tests.", "With spin–orbit coupling a gap in r²SCAN+rVV10 is usually too narrow, so it needn't be nearer the real one than the gap without."], "structure": {"cell": {"a": 8.336, "b": 9.63, "c": 5.871}, "sites": [["Re", "4c", 0.1794, 0.1073, 0], ["S", "4c", 0.1358, 0.8244, 0.3337], ["O", "2a", 0, 0, 0.9217], ["O", "4c", 0.0375, 0.1463, 0.3068], ["O", "4c", 0.1101, 0.258, 0.8959], ["O", "4c", 0.159, 0.6868, 0.1973], ["O", "4c", 0.1808, 0.8062, 0.5639], ["O", "4c", 0.1929, 0.5506, 0.7995], ["O", "4c", 0.2328, 0.9294, 0.2096]], "relaxed_in": "r²SCAN+rVV10", "starting_structure": "a measured one from the Crystallography Open Database"}, "values": {"largest_r_pm_per_V": 8.62, "largest_n3r_pm_per_V": 46.5, "largest_n3r_over_the_permittivity_along_the_field_pm_per_V": 5.23, "of_the_largest_r": {"light_polarised": "at θ = 45° from z and φ = 0° from x", "field": "along a", "electrons_part_pm_per_V": 2.64, "ions_part_pm_per_V": 5.98, "clamped_permittivity_along_the_field": 11.1, "vibrations_that_give_most": [{"frequency_cm-1": 165, "part_pm_per_V": 1.06, "kinetic_energy": "63% on O and 29% on Re"}, {"frequency_cm-1": 68, "part_pm_per_V": 0.94, "kinetic_energy": "51% on Re and 42% on O"}, {"frequency_cm-1": 53, "part_pm_per_V": 0.77, "kinetic_energy": "52% on Re and 39% on O"}]}, "of_the_largest_n3r": {"light_polarised": "at θ = 50° from z and φ = 90° from x", "field": "at θ = 85° from z and φ = 90° from x", "refractive_index": 1.789, "r_pm_per_V": 8.13, "electrons_part_pm_per_V": 3.45, "ions_part_pm_per_V": 4.68, "vibrations_that_give_most": [{"frequency_cm-1": 153, "part_pm_per_V": 1.31, "kinetic_energy": "76% on O and 17% on Re"}, {"frequency_cm-1": 267, "part_pm_per_V": 1.21, "kinetic_energy": "91% on O"}]}, "of_the_largest_n3r_over_the_permittivity": {"light_polarised": "at θ = 63° from z and φ = 90° from x", "field": "at θ = 28° from z and φ = 90° from x", "refractive_index": 1.829, "r_pm_per_V": 4.51, "electrons_part_pm_per_V": 3.11, "ions_part_pm_per_V": 1.41, "clamped_permittivity_along_the_field": 5.28, "vibrations_that_give_most": [{"frequency_cm-1": 153, "part_pm_per_V": 0.5, "kinetic_energy": "76% on O and 17% on Re"}, {"frequency_cm-1": 267, "part_pm_per_V": 0.46, "kinetic_energy": "91% on O"}]}, "r_pm_per_V": {"r51": -8.62, "r42": -8.23, "r23": -2.51, "r13": -1.86, "r33": 1.83}, "electrons_parts_pm_per_V": {"r51": -2.64, "r42": -3.39, "r23": -2.74, "r13": -2.29, "r33": 0.49}, "ions_parts_pm_per_V": {"r51": -5.98, "r42": -4.84, "r23": 0.23, "r13": 0.42, "r33": 1.34}, "refractive_indices_for_light_polarised": {"along a": 1.81, "along b": 1.874, "along c": 1.685}}, "ground_state": {"method": "r²SCAN+rVV10", "program": "dft", "energy_above_hull_meV_per_atom": 0, "magnetic_order": "none"}, "notes_on_the_results": {"notes": ["The electrons' response keeps r²SCAN's own gap, which is about 2.9 eV on its k-mesh, though a mesh can miss the band edges. The cell is clamped, as above its acoustic resonances, so the part that a piezoelectric strain adds is left out."]}, "run_times": {"this_property": ["r²SCAN DFPT Raman tensors and χ⁽²⁾ with their ground state (34 atoms, 36 k-points, further k-points of its own for the field's response): 3.7 min on 16 vCPUs (Intel Xeon).", "r²SCAN+rVV10 finite-difference Γ-point phonons with their ground state (34 atoms, 36 k-points): 3.6 min on 16 vCPUs (AMD EPYC).", "r²SCAN DFPT permittivity and Born charges with their ground state (34 atoms, 36 k-points, further k-points of its own for the field's response): 39 s on 16 vCPUs (Intel Xeon).", "Together these used 2.1 vCPU-hours."]}}